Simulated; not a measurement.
{"formula": "CeB2C", "space_group": "R-3m", "property": "electric field gradients and quadrupole couplings", "method": {"name": "r²SCAN", "program": "dft", "known_error": "In our tests on 74 crystals, none a known magnet or with a U, 83 quadrupole couplings lay typically 10% from the measured ones, but small ones can be far off, and in four salts with nearly degenerate d orbitals Fe's Mössbauer splittings were mostly 1.6 to 3 times too large."}, "notes": ["The gradients are for atoms at rest. Vzz is the tensor's principal value of largest size. A coupling is the size of eQVzz/h, for the isotope's tabulated quadrupole moment Q (Stone, IAEA, INDC(NDS)-0833, 2021). A site's number counts its element's sites in the structure's order.", "Spin–orbit coupling is left out, which can move the gradients at and beside Ce. In our tests it moved some heavy elements' by next to nothing, and Bi's in Bi₂Se₃ by over half.", "The gradients are those of the magnetic state, whose order, uneven filling of the orbitals or slight distortion can give a site a gradient or an asymmetry that the structure's symmetry forbids. Where it makes a site's atoms differ, the largest is given. An NQR line leaves out the hyperfine field of that order, which would split it.", "The remaining notes are on the crystal's structure and ground state.", "r²SCAN leaves the 4f electron of trivalent Ce at the Fermi level, which can make an insulator a metal. A partly filled 4f shell has several states in r²SCAN, and a calculation can end in one that is up to 0.1 eV per atom above the lowest.", "r²SCAN can give a metal moments that are too large, or that the real one lacks, and can choose the wrong order."], "caution": "Some of these results are doubtful; see the notes after them.", "structure": {"cell": {"a": 6.617, "c": 11.304}, "sites": [["Ce", "3a", 0, 0, 0], ["Ce", "6c", 0, 0, 0.3126], ["B", "18g", 0.2754, 0, 0.5], ["C", "9d", 0.5, 0, 0.5]], "relaxed_in": "r²SCAN", "starting_structure": "a measured one from the Crystallography Open Database"}, "values": {"sites": {"Ce1": {"Vzz_1e21_V_per_m2": null}, "Ce2": {"Vzz_1e21_V_per_m2": null}, "B": {"Vzz_1e21_V_per_m2": 1.11, "asymmetry": 0.97, "Vzz_axis": "along c", "isotope": "11B", "quadrupole_coupling_size_MHz": 1.09, "highest_NQR_line_MHz": 0.624}, "C": {"Vzz_1e21_V_per_m2": 2.83, "asymmetry": 0.96}}}, "ground_state": {"method": "r²SCAN", "program": "dft", "energy_above_hull_meV_per_atom": 0, "magnetic_order": "antiferromagnetic"}, "notes_on_the_results": {"notes": ["In 10²¹ V/m², Vzz comes out as −5.58 (asymmetry 0.00) at Ce1 and −6.13 (asymmetry 0.00) at Ce2. That isn't given as a value, since the f shell may be partly filled, and this calculation can't be relied on for which of its orbitals are filled.", "By Löwdin's projections, B's p orbital along the axis of Vzz holds 0.78 electrons, and the two across it 0.84 each on average. These counts move charge from anions to cations, so they compare only between sites with like neighbours, and to about 0.03 electron. In our tests an imbalance of under 0.2 electron followed the gradient poorly.", "At C, a coarser mesh of k-points may change the gradient by up to a quarter, or by 0.04 × 10²¹ V/m² where it is small.", "Where the asymmetry is near 1, Vzz's sign and axis say little.", "The remaining notes are on the crystal's structure and ground state.", "Learned potentials relaxed some other structures of this formula and put them higher, and DFT didn't calculate them, so one may still be lower."]}, "run_times": {"this_property": ["r²SCAN single point with electric field gradients, 2 runs (24 atoms, spin-polarised): 32 s (320 k-points) and 56 s (700 k-points) on 16 vCPUs (AMD EPYC).", "r²SCAN single point (24 atoms, 320 k-points, spin-polarised): 39 s on 16 vCPUs (AMD EPYC).", "Together these used 34 vCPU-minutes."]}}